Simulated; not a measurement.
{"formula": "NaFe(SeO3)2", "space_group": "Pnma", "property": "infrared spectrum", "method": {"name": "r²SCAN+U (U = 2.5 eV on Fe), from the harmonic vibrations at Γ and the Born charges, with those charges from Berry phases, and with the electronic permittivity in HSE06", "program": "dft", "known_error": "In our tests of r²SCAN on 200 measured infrared and Raman lines of 41 crystals, half of the frequencies were within 1.6% and nine in ten within 7%, soft ones worst, but no intensity was compared with a measurement; none of those tests was on a magnet."}, "notes": ["In our tests HSE06's electronic permittivity was 5% below the measured one in MnO, and 7 to 25% below PBEsol+U's in four oxides.", "By symmetry, the optical modes are 18Ag + 12B1g + 18B2g + 12B3g, seen in Raman spectra alone; 17B1u + 11B2u + 17B3u, seen in infrared spectra alone; and 12Au, seen in neither.", "Only a few kinds of bond are examined in naming a mode's motion, so it may also stretch others.", "The lines are at their harmonic, transverse frequencies, and a negative one is imaginary. Stability away from Γ wasn't calculated. Intensities are areas, averaged over directions and for a mole of the formula as it's written. A relative one has the largest as 100, and is null where symmetry forbids the line. Brackets give the direction of the field that is absorbed. Only the main shares of the kinetic energy are given.", "The remaining notes are on the crystal's structure and ground state.", "In our tests on oxides, the gap in r²SCAN with a U missed measured ones by 0.5 eV on average, and was about as often too wide as too narrow.", "r²SCAN+U can choose the wrong magnetic order, or give one to a crystal that really has none."], "values": {"infrared_active_lines": 45, "strongest_line_cm-1": null, "as_calculated_for_the_unstable_structure": {"strongest_line_cm-1": 676, "its_intensity_km_per_mol": 1568, "total_intensity_km_per_mol": 7129, "highest_polar_longitudinal_frequency_cm-1": 872, "lines": [{"frequency_cm-1": -51, "symmetry": "B3g", "relative_intensity": null, "raman_active": true, "kinetic_energy": "O 97%", "motion": "turns SeO₃ groups"}, {"frequency_cm-1": -49, "symmetry": "B2u (∥ b)", "relative_intensity": 0, "raman_active": false, "kinetic_energy": "O 99%", "motion": "turns SeO₃ groups"}, {"frequency_cm-1": -43, "symmetry": "B1g", "relative_intensity": null, "raman_active": true, "kinetic_energy": "O 84%", "motion": "turns SeO₃ groups"}, {"frequency_cm-1": -42, "symmetry": "Au", "relative_intensity": null, "raman_active": false, "kinetic_energy": "O 84%", "motion": "turns SeO₃ groups"}, {"frequency_cm-1": 40, "symmetry": "Au", "relative_intensity": null, "raman_active": false, "kinetic_energy": "O 41%, Se 27%, Na 19%", "motion": "shifts SeO₃ groups"}, {"frequency_cm-1": 53, "symmetry": "B3g", "relative_intensity": null, "raman_active": true, "kinetic_energy": "Se 58%, O 30%", "motion": "shifts SeO₃ groups"}, {"frequency_cm-1": 61, "symmetry": "B2u (∥ b)", "relative_intensity": 0, "raman_active": false, "kinetic_energy": "O 48%, Na 26%, Se 25%"}, {"frequency_cm-1": 71, "symmetry": "B2g", "relative_intensity": null, "raman_active": true, "kinetic_energy": "Se 58%, O 28%", "motion": "shifts SeO₃ groups"}, {"frequency_cm-1": 72, "symmetry": "B3u (∥ a)", "relative_intensity": 0, "raman_active": false, "kinetic_energy": "Se 51%, O 23%", "motion": "shifts SeO₃ groups"}, {"frequency_cm-1": 73, "symmetry": "Ag", "relative_intensity": null, "raman_active": true, "kinetic_energy": "Se 58%, O 34%", "motion": "shifts SeO₃ groups"}, {"frequency_cm-1": 89, "symmetry": "B1u (∥ c)", "relative_intensity": 1, "raman_active": false, "kinetic_energy": "Se 58%, O 31%", "motion": "shifts SeO₃ groups"}, {"frequency_cm-1": 94, "symmetry": "B1g", "relative_intensity": null, "raman_active": true, "kinetic_energy": "O 46%, Se 31%"}, {"frequency_cm-1": 97, "symmetry": "B2g", "relative_intensity": null, "raman_active": true, "kinetic_energy": "Se 47%, O 37%", "motion": "shifts SeO₃ groups"}, {"frequency_cm-1": 102, "symmetry": "Au", "relative_intensity": null, "raman_active": false, "kinetic_energy": "Se 53%, O 45%"}, {"frequency_cm-1": 103, "symmetry": "B3g", "relative_intensity": null, "raman_active": true, "kinetic_energy": "O 40%, Na 36%, Se 20%"}, {"frequency_cm-1": 104, "symmetry": "B1u (∥ c)", "relative_intensity": 0, "raman_active": false, "kinetic_energy": "Na 51%, Se 24%, O 20%"}, {"frequency_cm-1": 106, "symmetry": "B1g", "relative_intensity": null, "raman_active": true, "kinetic_energy": "Na 64%, Se 16%, O 16%"}, {"frequency_cm-1": 109, "symmetry": "Ag", "relative_intensity": null, "raman_active": true, "kinetic_energy": "Se 44%, Na 24%, O 21%", "motion": "shifts SeO₃ groups"}, {"frequency_cm-1": 111, "symmetry": "B2u (∥ b)", "relative_intensity": 5, "raman_active": false, "kinetic_energy": "Na 38%, O 36%, Se 25%"}, {"frequency_cm-1": 111, "symmetry": "B3u (∥ a)", "relative_intensity": 0, "raman_active": false, "kinetic_energy": "Se 62%, O 34%", "motion": "shifts SeO₃ groups"}, {"frequency_cm-1": 118, "symmetry": "B3u (∥ a)", "relative_intensity": 3, "raman_active": false, "kinetic_energy": "Na 85%"}, {"frequency_cm-1": 119, "symmetry": "Ag", "relative_intensity": null, "raman_active": true, "kinetic_energy": "Se 41%, Na 28%, O 21%"}, {"frequency_cm-1": 120, "symmetry": "B3g", "relative_intensity": null, "raman_active": true, "kinetic_energy": "Na 50%, O 39%"}, {"frequency_cm-1": 126, "symmetry": "Au", "relative_intensity": null, "raman_active": false, "kinetic_energy": "Na 65%, O 20%"}, {"frequency_cm-1": 126, "symmetry": "Ag", "relative_intensity": null, "raman_active": true, "kinetic_energy": "Na 49%, Se 29%"}, {"frequency_cm-1": 128, "symmetry": "B2g", "relative_intensity": null, "raman_active": true, "kinetic_energy": "Na 58%, Se 23%"}, {"frequency_cm-1": 128, "symmetry": "B1g", "relative_intensity": null, "raman_active": true, "kinetic_energy": "O 46%, Se 41%", "motion": "turns SeO₃ groups"}, {"frequency_cm-1": 138, "symmetry": "B2g", "relative_intensity": null, "raman_active": true, "kinetic_energy": "Se 42%, Na 40%"}, {"frequency_cm-1": 141, "symmetry": "B1u (∥ c)", "relative_intensity": 0, "raman_active": false, "kinetic_energy": "Se 34%, Na 33%, Fe 20%"}, {"frequency_cm-1": 147, "symmetry": "B2g", "relative_intensity": null, "raman_active": true, "kinetic_energy": "Na 63%, Se 24%"}, {"frequency_cm-1": 148, "symmetry": "B2u (∥ b)", "relative_intensity": 1, "raman_active": false, "kinetic_energy": "O 70%, Na 25%", "motion": "turns SeO₃ groups"}, {"frequency_cm-1": 149, "symmetry": "Au", "relative_intensity": null, "raman_active": false, "kinetic_energy": "O 72%, Se 20%", "motion": "turns SeO₃ groups"}, {"frequency_cm-1": 150, "symmetry": "B1u (∥ c)", "relative_intensity": 2, "raman_active": false, "kinetic_energy": "Na 49%, Se 37%"}, {"frequency_cm-1": 150, "symmetry": "Ag", "relative_intensity": null, "raman_active": true, "kinetic_energy": "Se 58%, O 18%", "motion": "shifts SeO₃ groups"}, {"frequency_cm-1": 157, "symmetry": "Ag", "relative_intensity": null, "raman_active": true, "kinetic_energy": "Na 74%, Se 18%"}, {"frequency_cm-1": 157, "symmetry": "B1g", "relative_intensity": null, "raman_active": true, "kinetic_energy": "O 51%, Se 34%", "motion": "turns SeO₃ groups"}, {"frequency_cm-1": 159, "symmetry": "B3u (∥ a)", "relative_intensity": 0, "raman_active": false, "kinetic_energy": "Na 75%, Se 18%"}, {"frequency_cm-1": 162, "symmetry": "B3g", "relative_intensity": null, "raman_active": true, "kinetic_energy": "Se 48%, O 41%"}, {"frequency_cm-1": 167, "symmetry": "B1u (∥ c)", "relative_intensity": 5, "raman_active": false, "kinetic_energy": "Se 43%, Na 39%, O 16%"}, {"frequency_cm-1": 173, "symmetry": "B2g", "relative_intensity": null, "raman_active": true, "kinetic_energy": "Se 57%, O 28%", "motion": "shifts SeO₃ groups"}, {"frequency_cm-1": 177, "symmetry": "B3u (∥ a)", "relative_intensity": 0, "raman_active": false, "kinetic_energy": "Se 60%, O 27%", "motion": "shifts SeO₃ groups"}, {"frequency_cm-1": 187, "symmetry": "Au", "relative_intensity": null, "raman_active": false, "kinetic_energy": "O 88%", "motion": "turns SeO₃ groups"}, {"frequency_cm-1": 194, "symmetry": "B3g", "relative_intensity": null, "raman_active": true, "kinetic_energy": "O 70%, Fe 17%", "motion": "turns SeO₃ groups"}, {"frequency_cm-1": 197, "symmetry": "B2g", "relative_intensity": null, "raman_active": true, "kinetic_energy": "O 33%, Se 28%, Fe 24%"}, {"frequency_cm-1": 199, "symmetry": "Ag", "relative_intensity": null, "raman_active": true, "kinetic_energy": "O 46%, Fe 25%, Se 20%"}, {"frequency_cm-1": 201, "symmetry": "B2u (∥ b)", "relative_intensity": 17, "raman_active": false, "kinetic_energy": "O 61%, Fe 23%, Se 16%"}, {"frequency_cm-1": 214, "symmetry": "B1g", "relative_intensity": null, "raman_active": true, "kinetic_energy": "O 81%", "motion": "turns SeO₃ groups"}, {"frequency_cm-1": 216, "symmetry": "B3u (∥ a)", "relative_intensity": 10, "raman_active": false, "kinetic_energy": "Fe 48%, O 28%, Se 21%"}, {"frequency_cm-1": 218, "symmetry": "Au", "relative_intensity": null, "raman_active": false, "kinetic_energy": "O 55%, Fe 43%"}, {"frequency_cm-1": 221, "symmetry": "B1u (∥ c)", "relative_intensity": 3, "raman_active": false, "kinetic_energy": "O 45%, Fe 26%, Se 24%"}, {"frequency_cm-1": 224, "symmetry": "B2u (∥ b)", "relative_intensity": 0, "raman_active": false, "kinetic_energy": "O 72%, Se 20%", "motion": "turns SeO₃ groups"}, {"frequency_cm-1": 224, "symmetry": "B1g", "relative_intensity": null, "raman_active": true, "kinetic_energy": "Fe 43%, O 42%"}, {"frequency_cm-1": 237, "symmetry": "B3g", "relative_intensity": null, "raman_active": true, "kinetic_energy": "O 55%, Fe 36%"}, {"frequency_cm-1": 242, "symmetry": "B1u (∥ c)", "relative_intensity": 8, "raman_active": false, "kinetic_energy": "O 41%, Fe 40%, Se 17%"}, {"frequency_cm-1": 244, "symmetry": "B2g", "relative_intensity": null, "raman_active": true, "kinetic_energy": "Fe 70%, O 20%"}, {"frequency_cm-1": 245, "symmetry": "Ag", "relative_intensity": null, "raman_active": true, "kinetic_energy": "Fe 55%, O 31%"}, {"frequency_cm-1": 246, "symmetry": "B2u (∥ b)", "relative_intensity": 36, "raman_active": false, "kinetic_energy": "Fe 47%, O 42%"}, {"frequency_cm-1": 248, "symmetry": "B3u (∥ a)", "relative_intensity": 0, "raman_active": false, "kinetic_energy": "Fe 45%, O 35%, Se 17%"}, {"frequency_cm-1": 256, "symmetry": "Au", "relative_intensity": null, "raman_active": false, "kinetic_energy": "O 50%, Fe 27%, Se 23%"}, {"frequency_cm-1": 293, "symmetry": "Ag", "relative_intensity": null, "raman_active": true, "kinetic_energy": "O 67%, Fe 24%"}, {"frequency_cm-1": 297, "symmetry": "B3u (∥ a)", "relative_intensity": 9, "raman_active": false, "kinetic_energy": "O 77%, Fe 17%"}, {"frequency_cm-1": 303, "symmetry": "B1g", "relative_intensity": null, "raman_active": true, "kinetic_energy": "O 89%", "motion": "turns SeO₃ groups"}, {"frequency_cm-1": 304, "symmetry": "B3g", "relative_intensity": null, "raman_active": true, "kinetic_energy": "O 86%", "motion": "turns SeO₃ groups"}, {"frequency_cm-1": 306, "symmetry": "B1u (∥ c)", "relative_intensity": 0, "raman_active": false, "kinetic_energy": "O 60%, Fe 31%"}, {"frequency_cm-1": 309, "symmetry": "B2g", "relative_intensity": null, "raman_active": true, "kinetic_energy": "O 81%"}, {"frequency_cm-1": 319, "symmetry": "B1u (∥ c)", "relative_intensity": 14, "raman_active": false, "kinetic_energy": "O 71%, Fe 23%"}, {"frequency_cm-1": 334, "symmetry": "B3u (∥ a)", "relative_intensity": 2, "raman_active": false, "kinetic_energy": "O 72%, Fe 27%", "motion": "stretches Fe–O"}, {"frequency_cm-1": 349, "symmetry": "Ag", "relative_intensity": null, "raman_active": true, "kinetic_energy": "O 80%"}, {"frequency_cm-1": 351, "symmetry": "B2g", "relative_intensity": null, "raman_active": true, "kinetic_energy": "O 91%", "motion": "turns SeO₃ groups"}, {"frequency_cm-1": 358, "symmetry": "B2u (∥ b)", "relative_intensity": 6, "raman_active": false, "kinetic_energy": "O 96%", "motion": "bends SeO₃ groups"}, {"frequency_cm-1": 359, "symmetry": "Ag", "relative_intensity": null, "raman_active": true, "kinetic_energy": "O 82%", "motion": "bends SeO₃ groups"}, {"frequency_cm-1": 362, "symmetry": "Au", "relative_intensity": null, "raman_active": false, "kinetic_energy": "O 98%", "motion": "bends SeO₃ groups"}, {"frequency_cm-1": 375, "symmetry": "B1u (∥ c)", "relative_intensity": 8, "raman_active": false, "kinetic_energy": "O 77%, Fe 16%", "motion": "bends SeO₃ groups"}, {"frequency_cm-1": 381, "symmetry": "B3u (∥ a)", "relative_intensity": 3, "raman_active": false, "kinetic_energy": "O 76%", "motion": "bends SeO₃ groups"}, {"frequency_cm-1": 382, "symmetry": "B2g", "relative_intensity": null, "raman_active": true, "kinetic_energy": "O 67%, Fe 19%", "motion": "stretches Fe–O"}, {"frequency_cm-1": 391, "symmetry": "B1g", "relative_intensity": null, "raman_active": true, "kinetic_energy": "O 87%", "motion": "bends SeO₃ groups"}, {"frequency_cm-1": 397, "symmetry": "B3g", "relative_intensity": null, "raman_active": true, "kinetic_energy": "O 85%", "motion": "bends SeO₃ groups"}, {"frequency_cm-1": 401, "symmetry": "B3u (∥ a)", "relative_intensity": 2, "raman_active": false, "kinetic_energy": "O 77%, Se 20%", "motion": "bends SeO₃ groups"}, {"frequency_cm-1": 402, "symmetry": "B1u (∥ c)", "relative_intensity": 8, "raman_active": false, "kinetic_energy": "O 77%, Se 19%", "motion": "bends SeO₃ groups"}, {"frequency_cm-1": 404, "symmetry": "Au", "relative_intensity": null, "raman_active": false, "kinetic_energy": "O 86%", "motion": "bends SeO₃ groups"}, {"frequency_cm-1": 410, "symmetry": "B2u (∥ b)", "relative_intensity": 1, "raman_active": false, "kinetic_energy": "O 83%", "motion": "bends SeO₃ groups"}, {"frequency_cm-1": 418, "symmetry": "Ag", "relative_intensity": null, "raman_active": true, "kinetic_energy": "O 76%, Se 15%", "motion": "bends SeO₃ groups"}, {"frequency_cm-1": 422, "symmetry": "B2g", "relative_intensity": null, "raman_active": true, "kinetic_energy": "O 81%", "motion": "bends SeO₃ groups"}, {"frequency_cm-1": 424, "symmetry": "B3g", "relative_intensity": null, "raman_active": true, "kinetic_energy": "O 95%", "motion": "bends SeO₃ groups"}, {"frequency_cm-1": 427, "symmetry": "B1g", "relative_intensity": null, "raman_active": true, "kinetic_energy": "O 95%", "motion": "bends SeO₃ groups"}, {"frequency_cm-1": 467, "symmetry": "B3u (∥ a)", "relative_intensity": 32, "raman_active": false, "kinetic_energy": "O 76%, Se 18%", "motion": "bends SeO₃ groups"}, {"frequency_cm-1": 478, "symmetry": "Ag", "relative_intensity": null, "raman_active": true, "kinetic_energy": "O 80%, Se 17%", "motion": "bends SeO₃ groups"}, {"frequency_cm-1": 492, "symmetry": "B2g", "relative_intensity": null, "raman_active": true, "kinetic_energy": "O 77%", "motion": "bends SeO₃ groups"}, {"frequency_cm-1": 499, "symmetry": "B1u (∥ c)", "relative_intensity": 13, "raman_active": false, "kinetic_energy": "O 79%, Se 20%", "motion": "bends SeO₃ groups"}, {"frequency_cm-1": 515, "symmetry": "Ag", "relative_intensity": null, "raman_active": true, "kinetic_energy": "O 75%, Se 16%", "motion": "bends SeO₃ groups"}, {"frequency_cm-1": 522, "symmetry": "B1u (∥ c)", "relative_intensity": 0, "raman_active": false, "kinetic_energy": "O 74%", "motion": "bends SeO₃ groups"}, {"frequency_cm-1": 523, "symmetry": "B3u (∥ a)", "relative_intensity": 0, "raman_active": false, "kinetic_energy": "O 81%, Se 15%", "motion": "bends SeO₃ groups"}, {"frequency_cm-1": 525, "symmetry": "B2g", "relative_intensity": null, "raman_active": true, "kinetic_energy": "O 78%", "motion": "bends SeO₃ groups"}, {"frequency_cm-1": 670, "symmetry": "B2u (∥ b)", "relative_intensity": 39, "raman_active": false, "kinetic_energy": "O 82%, Se 18%", "motion": "stretches Se–O antisymmetrically"}, {"frequency_cm-1": 671, "symmetry": "B3g", "relative_intensity": null, "raman_active": true, "kinetic_energy": "O 82%, Se 18%", "motion": "stretches Se–O antisymmetrically"}, {"frequency_cm-1": 674, "symmetry": "B1g", "relative_intensity": null, "raman_active": true, "kinetic_energy": "O 81%, Se 19%", "motion": "stretches Se–O antisymmetrically"}, {"frequency_cm-1": 675, "symmetry": "Au", "relative_intensity": null, "raman_active": false, "kinetic_energy": "O 81%, Se 19%", "motion": "stretches Se–O antisymmetrically"}, {"frequency_cm-1": 676, "symmetry": "Au", "relative_intensity": null, "raman_active": false, "kinetic_energy": "O 81%, Se 19%", "motion": "stretches Se–O antisymmetrically"}, {"frequency_cm-1": 676, "symmetry": "B2u (∥ b)", "relative_intensity": 100, "raman_active": false, "kinetic_energy": "O 81%, Se 19%", "motion": "stretches Se–O antisymmetrically"}, {"frequency_cm-1": 686, "symmetry": "B3g", "relative_intensity": null, "raman_active": true, "kinetic_energy": "O 81%, Se 19%", "motion": "stretches Se–O antisymmetrically"}, {"frequency_cm-1": 688, "symmetry": "B1g", "relative_intensity": null, "raman_active": true, "kinetic_energy": "O 80%, Se 19%", "motion": "stretches Se–O antisymmetrically"}, {"frequency_cm-1": 695, "symmetry": "Ag", "relative_intensity": null, "raman_active": true, "kinetic_energy": "O 84%, Se 16%", "motion": "stretches Se–O antisymmetrically"}, {"frequency_cm-1": 704, "symmetry": "B1u (∥ c)", "relative_intensity": 39, "raman_active": false, "kinetic_energy": "O 84%, Se 16%", "motion": "stretches Se–O antisymmetrically"}, {"frequency_cm-1": 705, "symmetry": "B3u (∥ a)", "relative_intensity": 43, "raman_active": false, "kinetic_energy": "O 83%, Se 17%", "motion": "stretches Se–O antisymmetrically"}, {"frequency_cm-1": 729, "symmetry": "B2g", "relative_intensity": null, "raman_active": true, "kinetic_energy": "O 82%, Se 18%", "motion": "stretches Se–O antisymmetrically"}, {"frequency_cm-1": 736, "symmetry": "Ag", "relative_intensity": null, "raman_active": true, "kinetic_energy": "O 83%, Se 17%", "motion": "stretches Se–O antisymmetrically"}, {"frequency_cm-1": 770, "symmetry": "B1u (∥ c)", "relative_intensity": 21, "raman_active": false, "kinetic_energy": "O 88%", "motion": "stretches Se–O antisymmetrically"}, {"frequency_cm-1": 784, "symmetry": "B2g", "relative_intensity": null, "raman_active": true, "kinetic_energy": "O 86%", "motion": "stretches Se–O"}, {"frequency_cm-1": 812, "symmetry": "B3u (∥ a)", "relative_intensity": 7, "raman_active": false, "kinetic_energy": "O 91%", "motion": "stretches Se–O"}, {"frequency_cm-1": 817, "symmetry": "Ag", "relative_intensity": null, "raman_active": true, "kinetic_energy": "O 91%", "motion": "stretches Se–O symmetrically"}, {"frequency_cm-1": 832, "symmetry": "B2g", "relative_intensity": null, "raman_active": true, "kinetic_energy": "O 92%", "motion": "stretches Se–O symmetrically"}, {"frequency_cm-1": 833, "symmetry": "B3u (∥ a)", "relative_intensity": 1, "raman_active": false, "kinetic_energy": "O 91%", "motion": "stretches Se–O"}, {"frequency_cm-1": 839, "symmetry": "B1u (∥ c)", "relative_intensity": 4, "raman_active": false, "kinetic_energy": "O 91%", "motion": "stretches Se–O symmetrically"}, {"frequency_cm-1": 843, "symmetry": "B3u (∥ a)", "relative_intensity": 0, "raman_active": false, "kinetic_energy": "O 90%", "motion": "stretches Se–O"}, {"frequency_cm-1": 851, "symmetry": "B1u (∥ c)", "relative_intensity": 5, "raman_active": false, "kinetic_energy": "O 92%", "motion": "stretches Se–O"}, {"frequency_cm-1": 852, "symmetry": "B2g", "relative_intensity": null, "raman_active": true, "kinetic_energy": "O 91%", "motion": "stretches Se–O"}, {"frequency_cm-1": 854, "symmetry": "Ag", "relative_intensity": null, "raman_active": true, "kinetic_energy": "O 93%", "motion": "stretches Se–O symmetrically"}]}}, "structure": {"cell": {"a": 12.56, "b": 5.383, "c": 7.939}, "sites": [["Na", "4c", 0.1104, 0.25, 0.0129], ["Fe", "4c", 0.3994, 0.25, 0.201], ["Se", "4c", 0.2075, 0.25, 0.4927], ["Se", "4c", 0.4315, 0.25, 0.7883], ["O", "4c", 0.3386, 0.25, 0.4374], ["O", "4c", 0.4795, 0.25, 0.9878], ["O", "8d", -0.0005, 0.0086, 0.8002], ["O", "8d", 0.2111, 0.0022, 0.6268]], "relaxed_in": "r²SCAN+U (U = 2.5 eV on Fe)", "starting_structure": "a calculated one from the Materials Project"}, "ground_state": {"method": "r²SCAN+U", "program": "dft", "energy_above_hull_meV_per_atom": 0, "magnetic_order": "antiferromagnetic"}, "notes_on_the_results": {"notes": ["No line or strength counts as a value, since the structure is unstable.", "The Born charges, as means over directions and each element's atoms, are 1.23 for Na, 4.25 for Fe, 2.85 for Se and −1.86 for O. A line's dipole needn't follow from the mean Born charges, since their principal values run from 1.48 to 3.82 for Se and from −3.72 to −0.85 for O.", "An imaginary frequency means that in r²SCAN+U the crystal would distort along that vibration. Moving the atoms along the vibration at 51i cm⁻¹ would lower the space group to P2_1/c."]}, "run_times": {"this_property": ["r²SCAN+U finite-difference Γ-point phonons with their ground state (40 atoms, 36 k-points, spin-polarised): 20 min on 16 vCPUs (AMD EPYC).", "r²SCAN+U single point with Berry-phase polarisation, 37 runs (40 atoms, 72 k-points, spin-polarised): 21 s to 2.0 min each on 16 vCPUs, summing to 34 min.", "HSE06 single point (40 atoms, 12 k-points, spin-polarised): 47 s on 16 vCPUs (AMD EPYC).", "HSE06 DFPT permittivity and Born charges with their ground state (40 atoms, 12 k-points, further k-points of its own for the field's response, spin-polarised): 12 min on 32 vCPUs (AMD EPYC).", "Together these used 21 vCPU-hours."]}}